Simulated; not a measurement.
{"formula": "FeSc2TiO6", "space_group": "P1", "property": "electronic permittivity and Born charges", "method": {"name": "HSE06 perturbation theory, with the ions held, on the structure from r²SCAN+U (U = 2.5 eV on Fe and 1.4 eV on Ti), in its magnetic order", "program": "dft", "known_error": "In our tests of HSE06 on 15 magnetic insulators, beside four in which it gave no value or didn't finish, the electronic permittivity was typically 6% from the measured one, and no crystal's mean error was much over 10%, except in two compounds of Eu, whose values were 20 and 51% too high."}, "notes": ["The indices and the reflectance, at normal incidence, hold well below the gap and above the vibrations, and the polarisability is by Clausius and Mossotti's relation. A single permittivity is a mean over directions, and the single index and the reflectance follow from the mean electronic permittivity. The principal indices are listed lowest first, and the birefringence is their spread.", "Tensors have x along a and y in the plane of a and b, and a Born tensor is that of the atom at its site's listed position, with a row for each direction of the field. An element's sites are numbered in the structure's order.", "The structure's stability wasn't tested in HSE06.", "The remaining notes are on the crystal's structure and ground state.", "In our tests on oxides, the gap in r²SCAN with a U missed measured ones by 0.5 eV on average, and was about as often too wide as too narrow.", "r²SCAN+U can choose the wrong magnetic order, or give one to a crystal that really has none."], "structure": {"cell": {"a": 5.223, "b": 5.236, "c": 5.545, "alpha": 117.22, "beta": 90.99, "gamma": 119.59}, "sites": [["Fe", "1a", 0, 0, 0], ["Sc", "1a", 0.2163, 0.4323, 0.6403], ["Sc", "1a", 0.7182, 0.436, 0.14], ["Ti", "1a", 0.5098, 0.0167, 0.5169], ["O", "1a", 0.1431, 0.5616, 0.3366], ["O", "1a", 0.3226, 0.2151, 0.8153], ["O", "1a", 0.4086, 0.196, 0.3259], ["O", "1a", 0.6124, 0.9241, 0.8226], ["O", "1a", 0.7854, 0.9231, 0.3365], ["O", "1a", 0.8976, 0.4973, 0.8127]], "relaxed_in": "r²SCAN+U (U = 2.5 eV on Fe and 1.4 eV on Ti)", "starting_structure": "a calculated one from the Alexandria database"}, "values": {"electronic_permittivity": 4.65, "refractive_index": 2.16, "principal_refractive_indices": [2.124, 2.168, 2.177], "birefringence": 0.053, "reflectance_below_the_gap": 0.134, "electronic_polarisability_Å3_per_formula_unit": 14.6, "electronic_permittivity_tensor": [[4.72, 0.02, -0.05], [0.02, 4.7, 0.04], [-0.05, 0.04, 4.53]], "born_charges_e": [{"site": "Fe", "mean": 2.38, "tensor": [[2.67, 0.21, 0.2], [-0.26, 2.15, -0.03], [0.16, -0.06, 2.31]]}, {"site": "Sc1", "mean": 3.88, "tensor": [[4.21, -0.06, -0.03], [0.06, 4.18, -0.02], [-0.02, -0.01, 3.23]]}, {"site": "Sc2", "mean": 4.03, "tensor": [[3.95, -0.24, 0.02], [0.26, 3.93, 0.03], [0.05, 0.05, 4.21]]}, {"site": "Ti", "mean": 5.18, "tensor": [[5.4, -0.02, 0.03], [0.07, 5.32, 0.15], [-0.05, 0.11, 4.83]]}, {"site": "O1", "mean": -2.65, "tensor": [[-2.43, -0.35, -0.77], [-0.45, -3.2, -0.58], [-0.89, -0.77, -2.31]]}, {"site": "O2", "mean": -2.56, "tensor": [[-2.95, 0.28, 0.12], [0.26, -2.14, 0.51], [0.14, 0.56, -2.59]]}, {"site": "O3", "mean": -2.6, "tensor": [[-2.59, 0.54, -0.23], [0.45, -2.83, 0.92], [-0.32, 1.1, -2.36]]}, {"site": "O4", "mean": -2.55, "tensor": [[-2.23, 0.14, -0.54], [0.24, -2.93, -0.1], [-0.54, -0.11, -2.48]]}, {"site": "O5", "mean": -2.57, "tensor": [[-3.37, -0.02, 0.88], [-0.12, -2.08, -0.36], [1.12, -0.43, -2.27]]}, {"site": "O6", "mean": -2.54, "tensor": [[-2.65, -0.5, 0.32], [-0.51, -2.4, -0.52], [0.35, -0.45, -2.58]]}]}, "ground_state": {"method": "r²SCAN+U", "program": "dft", "energy_above_hull_meV_per_atom": 24, "magnetic_order": "antiferromagnetic"}, "run_times": {"this_property": ["HSE06 single point (20 atoms, 24 k-points, spin-polarised): 16 min on 16 vCPUs (Intel Xeon).", "HSE06 DFPT permittivity and Born charges with their ground state (20 atoms, 24 k-points, further k-points of its own for the field's response, spin-polarised): 8.3 min on 32 vCPUs (Intel Xeon).", "Together these used 8.7 vCPU-hours."]}}